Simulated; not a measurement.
{"formula": "GaF3", "space_group": "Pnma", "property": "Bader charges", "method": {"name": "r²SCAN, with Bader's analysis of the density", "program": "our DFT code", "known_error": "In our tests on over 100 crystals, our DFT code's and VASP's mean charges of an element differed by 0.01 e in the median, and by about 0.3 e at most, in perchlorates, where our DFT code's match a calculation with all the electrons."}, "notes": ["A Bader charge is not an oxidation state: in a salt it's usually smaller, and in an alloy it also counts how the atoms share the space.", "Our own script averages the atoms' charges, and gives any maximum of the density on a bond between two like atoms of a non-metal or metalloid to those atoms.", "The remaining notes are on the crystal's structure and ground state.", "The gap of a halide in r²SCAN is typically 25 to 35% too narrow, by our tests."], "structure": {"cell": {"a": 5.217, "b": 7.247, "c": 5.004}, "sites": [["Ga", "4a", 0, 0, 0], ["F", "4c", 0.0214, 0.25, 0.106], ["F", "8d", 0.1989, 0.0524, 0.6941]], "relaxed_in": "r²SCAN", "starting_structure": "a calculated one from the Open Quantum Materials Database"}, "values": {"mean_charges_e": {"Ga": 2.25, "F": -0.75}, "mean_basin_volumes_Å3": {"Ga": 6.4, "F": 13.5}}, "ground_state": {"method": "r²SCAN", "program": "our DFT code", "energy_above_hull_meV_per_atom": 0, "magnetic_order": "none"}, "notes_on_the_results": {"notes": ["The remaining notes are on the crystal's structure and ground state.", "The crystal's relaxation began in space group Pna2_1 with 16 atoms in the primitive cell, and ended within 0.03 Å of the higher symmetry of space group Pnma."]}, "run_times": {"this_property": ["Our DFT code, r²SCAN single point with Bader charges (16 atoms, 200 k-points): 33 s on 4 vCPUs (Intel Xeon)."]}}